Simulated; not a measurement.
{"formula": "TiNi4Ir", "space_group": "C2/m", "property": "Mössbauer parameters", "of": {"nucleus": "193Ir"}, "method": {"name": "r²SCAN", "program": "dft", "known_error": "These runs use the DFT code's usual PAW data, as the ground state did."}, "notes": ["The hyperfine field rests on the calculated magnetic order, leaves out its orbital and dipolar parts, which can be as large, and isn't given as a value. It has hardly been tested at this nucleus, and may be several times off.", "Spin–orbit coupling is left out, which can move the gradients at and beside Ir. In our tests it moved some heavy elements' by next to nothing, and Bi's in Bi₂Se₃ by over half.", "The gradients are those of the magnetic state, whose order, uneven filling of the orbitals or slight distortion can give a site a gradient or an asymmetry that the structure's symmetry forbids."], "caution": "The crystal's structure or ground state is in some doubt; see the notes after the results.", "structure": {"cell": {"a": 4.424, "b": 7.673, "c": 4.397, "beta": 108.63}, "sites": [["Ti", "2a", 0, 0, 0], ["Ni", "4g", 0, 0.3327, 0], ["Ni", "4h", 0, 0.1723, 0.5], ["Ir", "2d", 0, 0.5, 0.5]], "relaxed_in": "r²SCAN", "starting_structure": "a calculated one from the Alexandria database"}, "values": {"sites": {"Ir": {"isomer_shift_mm_per_s": 1.28, "quadrupole_splitting_mm_per_s": 1.65, "Vzz_1e21_V_per_m2": 10.4, "asymmetry": 0.41, "Vzz_axis": "towards a neighbouring Ti", "contact_hyperfine_field_T": null}}}, "ground_state": {"method": "r²SCAN", "program": "dft", "energy_above_hull_meV_per_atom": 83, "magnetic_order": "ferromagnetic", "kind_of_order_is_decided_in_this_method": false}, "notes_on_the_results": {"notes": ["The parameters are for atoms at rest. Velocities are for the γ ray of 73 keV. The splitting has the sign of eQVzz, for the ground level's tabulated quadrupole moment Q of +751 mb (Stone, IAEA, INDC(NDS)-0833, 2021).", "At Ir the calculation gives a contact hyperfine field of −9.0 T, counted as positive along the crystal's net spin moment.", "By Löwdin's projections in the DFT code, Ir's d orbitals hold 8.05 electrons, and dxy + dx²−y² − (dxz + dyz)/2 − dz² is −0.08, with z along the axis of Vzz. These counts move charge from anions to cations, so they compare only between sites with like neighbours, and to about 0.03 electron. A positive imbalance makes Vzz more positive, but uneven p orbitals, which aren't counted, often outweigh it.", "The isomer shift is against Ir metal, from the density at the nucleus by a straight line that is fitted to the measured shifts of 7 sites. So few sites make the known error itself unsure, and five of them are complex ions, which we calculated in salts of our own choice.", "The remaining notes are on the crystal's structure and ground state.", "The magnetic order is undecided, since the lowest states are too close to rank with confidence. DFT often gives a metal weak moments that the real one lacks, so this one's may not be real.", "The moments vanish in a run with spin–orbit coupling, so the magnetic order that is given may exist only without it."]}, "run_times": {"this_property": ["r²SCAN single point with electric field gradients (6 atoms, 5,760 k-points, spin-polarised): 3.9 min on 16 vCPUs (Intel Xeon).", "r²SCAN single point with electric field gradients on a coarser k-mesh as a check (6 atoms, 2,700 k-points, spin-polarised): 59 s on 16 vCPUs (Intel Xeon).", "r²SCAN single point (6 atoms, 11×11×11 k-mesh, spin-polarised): 63 s on 16 vCPUs (AMD EPYC).", "Together these used 94 vCPU-minutes."]}}